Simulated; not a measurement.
{"formula": "Cs2Tl3InBr6", "space_group": "C2/m", "property": "refractive index and optical absorption", "method": {"name": "r²SCAN+rVV10 by independent particles, moved to HSE06's gap, without excitons, local fields, phonons or spin–orbit coupling", "program": "dft", "known_error": "In our tests on 54 crystals with direct gaps over 1.2 eV, it missed the refractive index measured below the gap by 3% on average, while Abbe numbers were about a quarter too high, and absorption near the edge was often only half the measured."}, "notes": ["If p, d or f levels of Tl form a band edge, spin–orbit coupling mixes them, which can shrink the spread between polarisations.", "The onsets share the error of HSE06's gap. In our tests on 150 semiconductors to which it gave 1 to 4 eV, HSE06 missed the measured gap by 0.3 eV on average, and was up to about 1 eV too narrow in ionic ones.", "In our tests on five halides of Tl or Pb, HSE06's gap with the coupling was 0.4 to 1.0 eV narrower than the measured one.", "Coordinates of k are in the reciprocal axes of the conventional cell.", "The remaining notes are on the crystal's structure and ground state.", "Without spin–orbit coupling, the gap in r²SCAN+rVV10 of a halide of Tl or Pb is typically about 10% too narrow.", "With spin–orbit coupling a gap in r²SCAN+rVV10 is usually too narrow, so it needn't be nearer the real one than the gap without."], "caution": "Some of these results are doubtful; see the notes after them.", "values": {"refractive_index_at_long_wavelengths": 2.0, "electronic_permittivity": 4.0, "refractive_index_at_589_nm": 2.09, "refractive_index_at_589_nm_by_polarisation": {"at 23° from c": 2.09, "at 35° from a": 2.1, "along b": 2.1}, "birefringence_at_long_wavelengths": 0.01, "birefringence_at_589_nm": 0.012, "abbe_number": 13, "onset_of_direct_absorption_at_1_per_μm_eV": 3.15, "onset_above_band_gap_eV": 0.02, "onset_of_direct_absorption_at_10_per_μm_eV": 3.87, "direct_absorption_at_589_nm_per_μm": 0, "efficiency_of_an_ideal_solar_cell_0.5_μm_thick_by_direct_absorption_percent": 3.0}, "structure": {"cell": {"a": 20.833, "b": 4.809, "c": 9.622, "beta": 102.33}, "sites": [["Cs", "4i", 0.3355, 0, 0.1809], ["Tl", "2a", 0, 0, 0], ["Tl", "4i", 0.3314, 0, 0.6735], ["In", "2c", 0, 0, 0.5], ["Br", "4i", 0.1607, 0, 0.0858], ["Br", "4i", 0.1612, 0, 0.5519], ["Br", "4i", 0.4915, 0, 0.7443]], "relaxed_in": "r²SCAN+rVV10", "starting_structure": "a calculated one from the Alexandria database"}, "ground_state": {"method": "r²SCAN+rVV10", "program": "dft", "energy_above_hull_meV_per_atom": 62, "magnetic_order": "none"}, "notes_on_the_results": {"notes": ["Every transition is moved up by 0.48 eV, which makes the least direct gap 3.15 eV, as in HSE06. The band gap in HSE06 is 3.13 eV, and without phonons nothing is absorbed between the two.", "The transition across r²SCAN+rVV10's least direct gap, at the zone-boundary point k = (0.5, 0.5, 0), is allowed: its Kane energy 2|p|²/m is 1.62 eV, as a mean over polarisations.", "Some polarisation reaches 1 per μm at 3.15 eV, and at 3.55 eV all of them do, a spread of 0.39 eV. The first polarisation lies along b and the last nearly perpendicular to the bc plane, 90° apart.", "Up to 10 eV, the mean ε₂, smoothed by 0.1 eV, has peaks of 2.1 at 4.1 eV, 6.7 at 5.6 eV and 6.0 at 6.5 eV.", "Sunlight (AM1.5G) offers 1.2 mA/cm² above the band gap of 3.13 eV, of which a film 500 nm thick on a mirror, with no reflection at its front, absorbs 1.2. With only the radiative loss of a perfect absorber with that gap, a film's efficiency would be 3.0%.", "Spin–orbit coupling, which is left out, narrows the least direct gap by 0.14 eV, and may move the onsets by as much."]}, "run_times": {"this_property": ["HSE06 single point with band energies (12 atoms, 25 k-points, bands at 8 k-points): 34 s on 16 vCPUs (Intel Xeon).", "r²SCAN+rVV10 single point with independent-particle optics (12 atoms, 36 k-points, 135 bands, k·p interpolation between the k-points): 79 s on 4 vCPUs (Intel Xeon).", "r²SCAN+rVV10 single point with independent-particle optics (12 atoms, 36 k-points, 1 k-point for the optics, 31 empty bands): 43 s on 4 vCPUs (Intel Xeon).", "Together these used 17 vCPU-minutes."]}}